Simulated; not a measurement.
{"formula": "C18H12N2O4", "space_group": "P-1", "property": "spin–orbit splittings at the band edges", "method": {"name": "r²SCAN with spin–orbit coupling", "program": "dft", "known_error": "In our tests on 11 semiconductors with no atom heavier than tellurium, r²SCAN's split-off energies were typically 5% under the measured ones (in Carrier and Wei, arXiv:cond-mat/0403409), while its gaps are usually too narrow, and its spin splittings have had only one test against measurement (Sakano et al., arXiv:1205.3005)."}, "notes": ["The bands, and so the gap, were made self-consistent with spin–orbit coupling, with no atom moved.", "The crystal has an inversion, which with time reversal keeps every level twofold, so no band's spins are split.", "Coordinates of k are in the reciprocal axes of the conventional cell.", "The remaining notes are on the crystal's structure and ground state.", "In a crystal of molecules, the gap in r²SCAN+rVV10 was typically 35 to 45% narrower than by G₀W₀ in our tests."], "structure": {"cell": {"a": 5.629, "b": 6.945, "c": 10.095, "alpha": 105.07, "beta": 105.59, "gamma": 94.86}, "sites": [["C", "2i", 0.0179, 0.2796, 0.0856], ["C", "2i", 0.0586, 0.3378, 0.2417], ["C", "2i", 0.081, 0.8314, 0.2111], ["C", "2i", 0.1549, 0.2692, 0.8784], ["C", "2i", 0.206, 0.324, 0.0267], ["C", "2i", 0.2187, 0.8212, 1.004], ["C", "2i", 0.2677, 0.878, 0.1521], ["C", "2i", 0.3119, 0.284, 0.5235], ["C", "2i", 0.3598, 0.4555, 0.47], ["H", "2i", 0.1177, 0.875, 0.3268], ["H", "2i", 0.2485, 0.5691, 0.505], ["H", "2i", 0.2983, 0.3043, 0.8312], ["H", "2i", 0.3604, 0.8547, 0.9552], ["H", "2i", 0.3892, 0.402, 0.0969], ["H", "2i", 0.4504, 0.9583, 0.2221], ["O", "2i", 0.1015, 0.6623, 0.6988], ["O", "2i", 0.3068, 0.3935, 0.3177], ["N", "2i", 0.2825, 0.1472, 0.5654]], "relaxed_in": "r²SCAN+rVV10", "starting_structure": "a measured one from the Crystallography Open Database"}, "values": {"r²SCAN_gap_without_the_coupling_eV": 3.49, "r²SCAN_gap_with_the_coupling_eV": 3.49, "valence_top_at": "zone-boundary point k = (0.5, 0, 0)", "conduction_bottom_at": "near k = (−0.42, 0.04, 0.29)", "valence_spin_splitting_meV": 0, "valence_spin_splitting_coefficient_α_eV_Å": 0, "conduction_spin_splitting_meV": 0, "conduction_spin_splitting_coefficient_α_eV_Å": 0}, "ground_state": {"method": "r²SCAN+rVV10", "program": "dft", "energy_above_hull_meV_per_atom": 294, "magnetic_order": "none"}, "notes_on_the_results": {"notes": ["Without the coupling, neither edge is a threefold level that lies clear of the other bands, so no split-off energy is given.", "The remaining notes are on the crystal's structure and ground state.", "Its volume ends 8% smaller than in the measured structure from which it began. The calculation leaves out thermal and zero-point expansion."]}, "run_times": {"this_property": ["r²SCAN single point, 2 runs (36 atoms): 5 s (30 k-points) and 8 s (140 k-points) on 16 vCPUs (AMD EPYC).", "r²SCAN single point with band energies, 3 runs (36 atoms, 30 k-points): from 6 s (bands at 45 k-points) to 12 s (bands at 132 k-points) on 16 vCPUs (AMD EPYC), summing to 26 s.", "r²SCAN+SOC single point with band energies (36 atoms, 30 k-points, with a search for the band edges over many further k-points): 13 s on 16 vCPUs (AMD EPYC).", "Together these used 14 vCPU-minutes."]}}